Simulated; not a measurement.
{"material": "amorphous Ge₂₈Sb₁₆Te₂₉Se₂₇", "nominal_atomic_percent": {"Ge": 28.0, "Sb": 16.0, "Se": 27.0, "Te": 29.0}, "how_its_cells_were_made": "A learned potential (a NEP) cooled 6 melts of about 100 atoms (starting temperature 1200 K) at 0.7 K/ps, under 0.3 GPa, and another, PET-MAD, annealed them. VASP, in r²SCAN+rVV10 without spin, then relaxed each glass's atoms and volume at 0 K. The melts were cooled under a load, which was chosen to bring six trial glasses near their measured densities. So fast a quench leaves more disorder than a real glass has, and the composition may really crystallise or unmix.", "cell": "Number 1 of 6. One cell's values scatter about the glass's.", "atoms_in_the_cell": {"Ge": 28, "Sb": 16, "Se": 27, "Te": 29}, "structure": {"method": "A learned potential's quench, last relaxed in r²SCAN+rVV10 by our DFT code.", "cubic_cell_side_angstrom": 14.601, "positions_angstrom": {"Ge": [[0.27, 10.14, 1.21], [1.78, 4.57, 10.18], [2.09, 4.01, 4.73], [7.2, 4.96, 0.45], [0.53, 11.35, 7.42], [11.23, 2.97, 5.47], [6.4, 12.29, 4.1], [4.27, 5.79, 6.84], [10.28, 7.23, 0.31], [0.53, 1.91, 12.73], [3.72, 11.09, 9.18], [12.15, 12.62, 9.9], [6.65, 1.32, 14.32], [1.62, 8.67, 9.88], [4.72, 12.56, 7.4], [8.67, 13.66, 1.5], [4.37, 10.58, 12.81], [8.86, 4.81, 7.6], [13.46, 5.68, 11.89], [1.99, 0.05, 13.58], [7.4, 7.47, 5.29], [4.48, 2.46, 14.03], [8.79, 13.94, 12.15], [12.16, 1.36, 11.86], [8.36, 13.09, 8.15], [2.07, 11.41, 0.07], [8.68, 10.45, 8.63], [7.03, 0.11, 3.98]], "Sb": [[8.8, 10.05, 12.94], [6.77, 1.98, 7.04], [10.27, 3.51, 13.98], [13.94, 3.51, 7.52], [1.75, 12.23, 10.68], [5.34, 4.48, 10.5], [11.01, 7.12, 5.82], [11.69, 9.07, 10.56], [12.37, 11.4, 4.57], [13.95, 6.5, 2.88], [13.77, 0.45, 3.8], [5.75, 10.02, 0.94], [5.12, 7.52, 2.45], [3.14, 13.44, 5.41], [0.84, 7.91, 4.95], [12.27, 10.49, 0.63]], "Se": [[8.53, 5.31, 13.11], [13.15, 13.59, 5.82], [11.75, 1.96, 7.52], [11.55, 11.27, 11.93], [10.18, 13.71, 14.05], [7.7, 1.47, 12.19], [11.09, 11.03, 8.31], [6.4, 13.74, 0.5], [1.44, 13.48, 8.33], [11.35, 5.14, 1.08], [6.84, 8.47, 13.75], [14.31, 1.31, 10.6], [10.77, 6.08, 8.23], [3.51, 6.31, 10.39], [12.92, 4.65, 5.41], [2.58, 9.68, 7.57], [5.23, 8.49, 4.85], [4.81, 0.81, 4.98], [8.34, 3.01, 9.02], [9.07, 4.03, 5.3], [0.35, 13.06, 14.13], [6.45, 11.29, 6.35], [2.03, 9.87, 12.63], [11.48, 1.71, 3.47], [14.43, 10.43, 9.72], [1.38, 5.52, 6.45], [9.16, 8.41, 10.96]], "Te": [[11.48, 4.08, 11.32], [1.05, 4.22, 2.4], [5.28, 9.45, 10.41], [4.28, 3.31, 8.12], [7.79, 6.47, 2.52], [13.25, 8.66, 6.59], [8.08, 10.94, 2.5], [6.88, 6.5, 7.77], [4.64, 4.41, 4.49], [6.03, 14.45, 8.84], [4.01, 13.47, 12.31], [11.45, 8.62, 2.54], [1.06, 4.55, 12.89], [1.05, 1.77, 5.87], [4.68, 5.01, 14.44], [12.6, 7.83, 13.13], [9.2, 9.41, 5.97], [3.76, 2.31, 11.5], [14.31, 6.46, 9.53], [2.91, 1.23, 1.1], [3.98, 11.86, 3.25], [1.14, 7.7, 1.08], [8.94, 14.52, 5.95], [10.06, 14.5, 9.9], [7.91, 2.68, 1.56], [0.44, 10.77, 3.77], [11.95, 12.88, 2.17], [13.15, 1.74, 14.41], [7.25, 11.93, 11.44]]}}, "density": {"method": "The volume that VASP's r²SCAN+rVV10 gave after the learned potential's quench.", "known_error": "It was about 4% under the measured density in 32 chalcogenide glasses and films.", "g_per_cm3": 5.24}, "thermal_conductivity": {"method": "Calculated by the harmonic theory of Allen and Feldman, in r²SCAN+rVV10 without spin, by our plane-wave PAW DFT code. That relaxed the cell's atoms again at its volume, to 0.003 eV/Å, and found its force constants by perturbation theory, at 300 eV and Γ. They were interpolated to 4×4×4 wavevectors, with the long-ranged forces of the Born charges. A mode's diffusivity sums its couplings to the others by the heat flux, and we gave that sum's delta function a Gaussian's standard deviation of 0.33 meV, which is four spacings of the lower half of the modes. The modes have Bose–Einstein statistics, and the structure is frozen at every temperature. Anharmonicity, the long free paths of sound waves, any electrons' heat and a film's interfaces are left out.", "known_error": "It usually reads low, and it failed its check on changes. For about 35 chalcogenide glasses and films at room temperature, it gave a median of about 0.75 of the measured value, and 0.6 to 1.15 for eight in ten. Most bulk selenides read about 0.7, as did Ge₂Sb₂Te₅, the best-measured film, while one laboratory's films and two Te-rich glasses mostly read high. It followed the changes among bulk Ge–Ga–Se glasses, but among like tellurides it did worse than assuming none. Other temperatures are unchecked, and many such glasses soften or crystallise below 600 K.", "at_300_k_w_per_m_k": 0.14, "along_x_y_and_z_at_300_k_w_per_m_k": [0.139, 0.158, 0.123], "by_temperature_w_per_m_k": {"100 K": 0.129, "150 K": 0.136, "200 K": 0.138, "250 K": 0.139, "300 K": 0.14, "400 K": 0.141, "500 K": 0.141, "600 K": 0.141}}, "dielectric_response": {"method": "Perturbation theory in r²SCAN+rVV10 by our DFT code, on one shifted k-point, with the ions' part from the harmonic modes at Γ. One soft mode can dominate that part in a cell.", "known_error": "These weren't checked against measurements, and defect levels in a quenched cell's gap can inflate them. In 99 chalcogenide cells the electronic constant was a median 6% above that of a method in VASP, and the static one 9%. In this cell, the program warned that the k-points may be too few for this response.", "electronic_dielectric_constant": 13.2, "static_dielectric_constant": 28.3, "mean_born_charges_e": {"Ge": 2.14, "Sb": 2.76, "Se": -2.06, "Te": -1.67}}, "run_times": ["r²SCAN+rVV10 relaxation, perturbation theory with a field and Allen–Feldman sums in our DFT code (100 atoms): 1,162 s on 16 vCPUs (AMD EPYC)."]}